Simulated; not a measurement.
{"formula": "LaAuSb2", "space_group": "P4/nmm", "property": "relaxed structure and ground state", "method": {"name": "PBE", "program": "dft", "in_general": "The crystal is relaxed with density functional theory in a plane-wave PAW code, using PBE, a GGA functional, with spin. DFT starts from a learned potential's guess (PET-MAD or PET-OMat) where that lies near the starting structure, and from the starting structure too where the guess goes far. A few collinear magnetic orders are tried wherever a moment survives, and the relaxation keeps the starting symmetry unless such an order lowers it. All this is at 0 K, for perfectly ordered crystals, without zero-point energy, spin–orbit coupling, a Hubbard U or long-range dispersion forces."}, "structure": {"origin_choice": 2, "cell": {"a": 4.495, "c": 10.531}, "sites": [["La", "2c", 0.25, 0.25, 0.2528], ["Au", "2a", 0.75, 0.25, 0], ["Sb", "2b", 0.75, 0.25, 0.5], ["Sb", "2c", 0.25, 0.25, 0.8277]], "relaxed_in": "PBE", "starting_structure": "a measured one from the Crystallography Open Database", "before_relaxation": {"space_group": "P4/nmm", "origin_choice": 2, "cell": {"a": 4.436, "c": 10.432}, "sites": [["La", "2c", 0.25, 0.25, 0.2468], ["Au", "2a", 0.75, 0.25, 0], ["Sb", "2b", 0.75, 0.25, 0.5], ["Sb", "2c", 0.25, 0.25, 0.8306]]}}, "values": {"volume_Å3_per_atom": 26.59, "density_g_per_cm3": 9.05, "formation_energy_eV_per_atom": -0.773, "band_gap_eV": 0.0, "magnetic_order": "none"}, "measured": ["Measured at an unlisted temperature: a = 4.436 Å and c = 10.432 Å (Journal of Alloys and Compounds 245, 5, 1996; COD 1510213). The relaxed volume is 3.6% larger. In the measured cell, the relaxed fractional coordinates put every atom within 0.07 Å of its measured place."], "notes_on_the_results": {"notes": ["Relaxed LaAuSb₂: space group P4/nmm, 8 atoms in the primitive cell, 26.59 Å³ per atom, 9.05 g/cm³", "Neighbours: La has 8 Sb (4 at 3.29 and 4 at 3.44 Å) and 4 Au at 3.48 Å [distorted cuboctahedron]. Au has 4 Sb at 2.89 Å, 4 Au at 3.18 Å and 4 La at 3.48 Å. Sb1 has 4 Sb at 3.18 Å and 4 La at 3.44 Å. Sb2 has 4 Au at 2.89 Å and 4 La at 3.29 Å.", "Formation energy: −0.773 eV per atom, from double hcp La (space group P6_3/mmc), fcc Au (space group Fm-3m) and rhombohedral Sb (space group R-3m).", "Magnetism: no moments. No lower state came from starting with parallel spins.", "Band gap (PBE): none, so it is a metal. The density of states at the Fermi level, averaged over about 0.1 eV, is 0.41 per eV per atom."]}, "run_times": {"this_calculation": ["PBE single point, 5 runs (8 atoms): from 6 s (144 k-points, spin-polarised, light settings) to 16 s (432 k-points) on 4 vCPUs, summing to 54 s.", "PBE relaxation (8 atoms, 192 k-points, 5 steps): 11 s on 4 vCPUs (AMD EPYC).", "PBE relaxation (8 atoms, 432 k-points, 4 steps): 9 s on 16 vCPUs (AMD EPYC).", "PBE single point with band energies (8 atoms, 216 k-points, bands at 121 k-points): 13 s on 4 vCPUs (AMD EPYC).", "Together these used 7.6 vCPU-minutes."]}}